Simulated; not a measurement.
{"material": "Pt(001) on Hf-ended SrHfO₃(010) (orthorhombic perovskite structure)", "family": "metal films on oxides and halides", "design": {"metal": "Pt(001)", "substrate": "SrHfO3(010):Hf"}, "interface": "Pt(001) on Hf-ended SrHfO₃(010) (orthorhombic perovskite structure)", "metal_structure": "fcc", "model": "A clean film on a clean face, at 0 K. It is strained to a common cell with at least six of its atoms to a layer, and never to a smaller one or a multiple of that, even where the two lattices match, so it usually meets the face at many different sites. The work of adhesion is the work to part them, or twice the metal's surface energy if that is less. The contact angle follows from it by the Young–Dupré equation.", "method": "r²SCAN+rVV10 with PAW at 450 eV, in the DFT code. The learned potential PET-MAD searched for the face's reconstruction and the film's placing, and DFT relaxed the lowest that it found, with the ceramic's lower half held and the film's outer layers rigid. There is no dipole correction. Each material's crystal and surface energy, and an insulator's band edges, were calculated once beforehand, and aren't among this design's timed runs.", "check_against_measurements": {"summary": "The work of adhesion was compared with published wetting, mostly read at second hand (Harding 1970, Ogino 1973, Li 1992, Gladkikh 2015, and others). Nearly all is of liquid drops, whose works were divided by 0.78, the median ratio of the liquids' measured tensions to the calculated surface energies. On 46 pairs, changes were 0.73 J/m² off, against 0.84 for predicting none, but changes of substrate alone were no better than predicting none, and Fe, Co and Ni on silica came out about 1 J/m² too low. So the least change is supported only for a change of metal. A single contact angle, fitted to all pairs, does better, at 0.60. Pairs that reacted in the laboratory were left out, though some are allowed here, such as Ti on MgO. The angle was not scored, and the height and the barrier are unchecked. Three pairs that were found later, on Y₂O₃ and BaTiO₃, were missed by 0.4 to 0.6 J/m², and leave those figures nearly as they are. Only 16 of the listed crystals were compared, so the rest are unchecked, as are films of Sb, Bi and compounds.", "properties": {"work of adhesion": {"bar": "missed, with an error in a change of 0.73 J/m² where at most 0.45 was allowed, and 73% of signs right where 80% were needed", "least_change_taken_as_resolved": "0.8 J/m²"}}, "failed": {"a work of adhesion's change between two substrates": "an error in a change of 0.68 J/m², against a bar of 0.45 and 0.60 for predicting no change"}}, "warnings": ["This face's ending names its highest atoms, or an ionic crystal's highest cation, which needn't make up its whole outer plane."], "caution": "Some of these results are doubtful; see the notes after them.", "work_of_adhesion_J_per_m2": 1.66, "work_to_part_J_per_m2": 1.66, "work_to_part_before_sides_relax_J_per_m2": 2.43, "work_to_part_by_PET_MAD_J_per_m2": 1.03, "contact_angle_degrees": 110, "metal_surface_energy_J_per_m2": 2.5, "ceramic_surface_energy_mean_of_both_faces_J_per_m2": 1.52, "first_layer_above_highest_ceramic_atom_angstrom": 2.13, "first_layer_to_nearest_ceramic_atom": {"Pt–Sr": {"least_angstrom": 4.35, "mean_angstrom": 4.74}, "Pt–O": {"least_angstrom": 2.1, "mean_angstrom": 2.73}, "Pt–Hf": {"least_angstrom": 2.76, "mean_angstrom": 2.99}}, "in_the_top_angstrom_of_a_cell_of_the_bare_face": "4 O and 2 Hf", "area_angstrom2": 66.5, "film_principal_strains": [-0.0183, -0.0229], "angle_as_laid_between_film_shortest_in_plane_bond_and_face_shortest_repeat_degrees": 44.9, "k_mesh": [3, 3, 1], "electron_barrier_with_HSE06_edges_eV": 3.24, "ceramic_HSE06_gap_on_its_mesh_eV": 5.88, "barrier_range_over_the_middle_atoms_eV": 0.5, "barrier_definition": "The bulk's HSE06 conduction edge, lined up on the electrostatic potential at the slab's middle atoms, less the slab's r²SCAN+rVV10 Fermi level. The range is the span of those atoms' line-ups. That span is between single sites of a thin, relaxed slab, and isn't the mean's error. In 173 test designs the innermost atoms alone moved the mean by at most about 0.25 eV.", "bulk_HSE06_and_r2SCAN_edges_seconds_on_16_CPUs": 79, "crystals": ["SrHfO₃ is indexed in Pnma, with a = 5.781 Å, b = 8.139 Å, c = 5.754 Å, as DFT relaxed it. It started from the Materials Project's entry mp-3378, which PET-MAD relaxed first."], "structure_relaxed_by_PET_MAD": {"cell_angstrom": [[5.754, 5.781, 0.0], [-5.754, 5.781, 0.0], [0.0, 0.0, 25.718]], "elements": ["Sr", "Sr", "Sr", "Sr", "O", "O", "O", "O", "O", "O", "O", "O", "Hf", "Hf", "Hf", "Hf", "O", "O", "O", "O", "Sr", "Sr", "Sr", "Sr", "O", "O", "O", "O", "O", "O", "O", "O", "Hf", "Hf", "Hf", "Hf", "O", "O", "O", "O", "Pt", "Pt", "Pt", "Pt", "Pt", "Pt", "Pt", "Pt", "Pt", "Pt", "Pt", "Pt", "Pt", "Pt", "Pt", "Pt", "Pt", "Pt", "Pt", "Pt", "Pt", "Pt", "Pt", "Pt", "Pt", "Pt", "Pt", "Pt", "Pt", "Pt", "Pt", "Pt", "Pt", "Pt", "Pt", "Pt"], "positions_angstrom": [[-0.099, 5.559, 5.641], [-0.099, 11.34, 5.641], [-2.777, 8.449, 5.642], [2.976, 8.449, 5.642], [-0.382, 8.822, 5.5], [-0.382, 3.041, 5.5], [-2.494, 5.931, 5.5], [3.26, 5.931, 5.5], [1.665, 4.096, 7.228], [1.665, 9.878, 7.228], [-4.542, 6.987, 7.228], [1.212, 6.987, 7.228], [-2.884, 5.756, 7.483], [2.87, 5.756, 7.483], [0.007, 2.865, 7.483], [0.007, 8.646, 7.483], [-1.251, 10.305, 7.822], [-1.251, 4.524, 7.822], [-1.626, 7.414, 7.822], [4.128, 7.414, 7.822], [2.891, 3.025, 9.606], [-2.834, 3.056, 9.601], [-0.034, 5.917, 9.591], [-0.011, 0.148, 9.607], [2.442, 5.653, 9.581], [-3.262, 5.734, 9.578], [0.384, 2.845, 9.589], [0.441, 8.567, 9.584], [-1.539, 7.338, 11.153], [-1.59, 1.548, 11.11], [4.461, 4.424, 11.128], [-1.307, 4.464, 11.178], [-0.055, 2.902, 11.59], [-0.036, 8.68, 11.567], [-2.82, 5.814, 11.57], [2.941, 5.782, 11.548], [1.109, 1.133, 11.731], [1.266, 6.983, 11.863], [1.718, 3.987, 11.842], [-4.082, 4.125, 11.775], [1.994, 10.014, 13.843], [4.119, 8.347, 14.017], [0.727, 12.585, 13.798], [-0.513, 8.917, 14.293], [1.523, 7.106, 13.948], [-1.866, 11.305, 14.146], [3.444, 12.599, 14.216], [5.47, 10.72, 14.232], [2.137, 15.088, 13.869], [1.616, 12.707, 16.244], [3.463, 10.673, 16.128], [5.548, 8.851, 16.196], [-0.226, 10.828, 16.206], [1.57, 8.786, 16.188], [3.551, 6.986, 16.299], [-2.339, 8.92, 16.208], [-0.387, 6.915, 16.211], [1.631, 5.114, 16.146], [1.583, 10.799, 18.255], [3.501, 8.872, 18.255], [-0.335, 12.726, 18.255], [-0.335, 8.872, 18.255], [1.583, 6.945, 18.255], [-2.253, 10.799, 18.255], [3.501, 12.726, 18.255], [5.419, 10.799, 18.255], [1.583, 14.653, 18.255], [1.583, 12.726, 20.218], [3.501, 10.799, 20.218], [5.419, 8.872, 20.218], [-0.335, 10.799, 20.218], [1.583, 8.872, 20.218], [3.501, 6.945, 20.218], [-2.253, 8.872, 20.218], [-0.335, 6.945, 20.218], [1.583, 5.018, 20.218]]}, "structure_relaxed_by_DFT": {"cell_angstrom": [[5.754, 5.781, 0.0], [-5.754, 5.781, 0.0], [0.0, 0.0, 25.718]], "elements": ["Sr", "Sr", "Sr", "Sr", "O", "O", "O", "O", "O", "O", "O", "O", "Hf", "Hf", "Hf", "Hf", "O", "O", "O", "O", "Sr", "Sr", "Sr", "Sr", "O", "O", "O", "O", "O", "O", "O", "O", "Hf", "Hf", "Hf", "Hf", "O", "O", "O", "O", "Pt", "Pt", "Pt", "Pt", "Pt", "Pt", "Pt", "Pt", "Pt", "Pt", "Pt", "Pt", "Pt", "Pt", "Pt", "Pt", "Pt", "Pt", "Pt", "Pt", "Pt", "Pt", "Pt", "Pt", "Pt", "Pt", "Pt", "Pt", "Pt", "Pt", "Pt", "Pt", "Pt", "Pt", "Pt", "Pt"], "positions_angstrom": [[-0.099, 5.559, 5.641], [-0.099, 11.34, 5.641], [-2.777, 8.449, 5.642], [2.976, 8.449, 5.642], [-0.382, 8.822, 5.5], [-0.382, 3.041, 5.5], [-2.494, 5.931, 5.5], [3.26, 5.931, 5.5], [1.665, 4.096, 7.228], [1.665, 9.878, 7.228], [-4.542, 6.987, 7.228], [1.212, 6.987, 7.228], [-2.884, 5.756, 7.483], [2.87, 5.756, 7.483], [0.007, 2.865, 7.483], [0.007, 8.646, 7.483], [-1.251, 10.305, 7.822], [-1.251, 4.524, 7.822], [-1.626, 7.414, 7.822], [4.128, 7.414, 7.822], [2.898, 3.033, 9.577], [-2.823, 3.07, 9.585], [-0.041, 5.934, 9.561], [-0.009, 0.169, 9.579], [2.425, 5.678, 9.578], [-3.269, 5.736, 9.573], [0.397, 2.855, 9.579], [0.462, 8.573, 9.586], [-1.534, 7.354, 11.136], [-1.585, 1.576, 11.122], [4.469, 4.447, 11.104], [-1.288, 4.486, 11.161], [-0.032, 2.926, 11.565], [-0.03, 8.702, 11.543], [-2.811, 5.83, 11.548], [2.939, 5.795, 11.52], [1.13, 1.149, 11.695], [1.269, 6.994, 11.884], [1.737, 4.001, 11.822], [-4.06, 4.12, 11.776], [2.061, 9.998, 13.845], [4.203, 8.276, 13.927], [0.792, 12.583, 13.779], [-0.46, 8.886, 14.298], [1.592, 7.083, 13.98], [-1.798, 11.299, 14.072], [3.469, 12.577, 14.224], [5.469, 10.672, 14.202], [2.181, 15.082, 13.842], [1.539, 12.698, 16.223], [3.438, 10.696, 16.139], [5.45, 8.828, 16.182], [-0.289, 10.795, 16.209], [1.557, 8.798, 16.188], [3.471, 6.938, 16.216], [-2.346, 8.866, 16.161], [-0.372, 6.878, 16.182], [1.588, 5.029, 16.139], [1.543, 10.766, 18.2], [3.461, 8.839, 18.2], [-0.375, 12.693, 18.2], [-0.375, 8.839, 18.2], [1.543, 6.912, 18.2], [-2.293, 10.766, 18.2], [3.461, 12.693, 18.2], [5.379, 10.766, 18.2], [1.543, 14.62, 18.2], [1.543, 12.693, 20.163], [3.461, 10.766, 20.163], [5.379, 8.839, 20.163], [-0.375, 10.766, 20.163], [1.543, 8.839, 20.163], [3.461, 6.912, 20.163], [-2.293, 8.839, 20.163], [-0.375, 6.912, 20.163], [1.543, 4.985, 20.163]]}, "notes_on_the_results": {"warnings": ["The first layer's atoms have moved sideways against one another by 0.6 Å in rms, so that layer has turned or rearranged under the rest of the film, and the results are for that structure. In PET-MAD this placing takes 1.03 J/m² to part, against a median of 0.95 for all 16."]}, "run_times": ["search of a film's placings with PET-MAD (76 atoms): 58 s on 16 vCPUs (AMD EPYC).", "r²SCAN+rVV10 relaxation of a slab, 5 runs (36 to 76 atoms): 34 to 542 s each on 16 vCPUs (AMD EPYC, Intel Xeon).", "r²SCAN+rVV10 levels of a slab (76 atoms): 79 s on 16 vCPUs (AMD EPYC)."]}